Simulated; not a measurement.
{"series": "Ions by the loss of Br from AsBrX2, in the gas", "what_changes": "the ligand X", "about": "These values are gathered from the members' own records, and the series may have further members that aren't given here. A pair of members is compared in the methods that have both. The methods disagree on it if two put it in opposite orders, each by more than any stated margin, and it's otherwise too close to tell if one is within that margin. Signs are counted likewise. A percentage is null where the mean size is within the margin. Agreement between methods doesn't show that they're right.", "quantities": [{"quantity": "the threshold at 0 K of dissociative attachment, with the electron on what is lost, in eV", "methods_and_checks": ["A threshold is the least energy that an electron has to bring for the parts at rest, with no barrier or resonance calculated, and a negative one means that the step gives out energy. Single points in PySCF, in a triple-zeta basis with diffuse functions (quadruple zeta for CCSD(T)), on ωB97X-D3(BJ) structures, with a shared spin–orbit shift and, unless the value is vertical, zero-point energy. A member may never have been made. Each ion has the lowest form that any start reached. Other isomers weren't searched for, and may lie lower. Thresholds of attachment aren't checked against measurements."], "members": [{"member": "e⁻ + AsH2Br → AsH2 + Br⁻ (X = H)", "ωB97M-V": -0.71, "PBE0-D3(BJ)": -0.62, "r²SCAN-D4": -0.7, "B2GP-PLYP-D3(BJ)": -0.67, "CCSD(T)": -0.73}, {"member": "e⁻ + AsF2Br → AsF2 + Br⁻ (X = F)", "ωB97M-V": -0.46, "PBE0-D3(BJ)": -0.37, "r²SCAN-D4": -0.37, "B2GP-PLYP-D3(BJ)": -0.42, "CCSD(T)": -0.44}, {"member": "e⁻ + AsCl2Br → AsCl2 + Br⁻ (X = Cl)", "ωB97M-V": -0.75, "PBE0-D3(BJ)": -0.65, "r²SCAN-D4": -0.69, "B2GP-PLYP-D3(BJ)": -0.67, "CCSD(T)": -0.73}], "agreement": {"margin": 0.05, "all methods": {"on_each_member's_sign": {"agree": 3, "disagree": 0}, "on_each_pair's_order": {"agree": 2, "disagree": 0, "too_close_to_tell": 1}}, "PBE0-D3(BJ) against ωB97M-V": {"on_each_member's_sign": {"agree": 3, "disagree": 0}, "on_each_pair's_order": {"agree": 2, "disagree": 0, "too_close_to_tell": 1}, "mean_difference": 0.0933, "mean_absolute_difference_as_percent_of_the_mean_size": 14.6, "mean_absolute_difference_in_changes_between_members_as_percent_of_their_mean_size": 3.4}, "r²SCAN-D4 against ωB97M-V": {"on_each_member's_sign": {"agree": 3, "disagree": 0}, "on_each_pair's_order": {"agree": 2, "disagree": 0, "too_close_to_tell": 1}, "mean_difference": 0.0533, "mean_absolute_difference_as_percent_of_the_mean_size": 8.3, "mean_absolute_difference_in_changes_between_members_as_percent_of_their_mean_size": 27.6}, "B2GP-PLYP-D3(BJ) against ωB97M-V": {"on_each_member's_sign": {"agree": 3, "disagree": 0}, "on_each_pair's_order": {"agree": 2, "disagree": 0, "too_close_to_tell": 1}, "mean_difference": 0.0533, "mean_absolute_difference_as_percent_of_the_mean_size": 8.3, "mean_absolute_difference_in_changes_between_members_as_percent_of_their_mean_size": 13.8}, "CCSD(T) against ωB97M-V": {"on_each_member's_sign": {"agree": 3, "disagree": 0}, "on_each_pair's_order": {"agree": 2, "disagree": 0, "too_close_to_tell": 1}, "mean_difference": 0.00667, "mean_absolute_difference_as_percent_of_the_mean_size": 3.1, "mean_absolute_difference_in_changes_between_members_as_percent_of_their_mean_size": 13.8}}}, {"quantity": "the threshold at 0 K of dissociative ionisation, in eV", "methods_and_checks": ["A threshold is the least energy that an electron has to bring for the parts at rest, with no barrier or resonance calculated, and a negative one means that the step gives out energy. Single points in PySCF, in a triple-zeta basis with diffuse functions (quadruple zeta for CCSD(T)), on ωB97X-D3(BJ) structures, with a shared spin–orbit shift and, unless the value is vertical, zero-point energy. A member may never have been made. Each ion has the lowest form that any start reached. Other isomers weren't searched for, and may lie lower. The check that follows covers only the members that are marked as within it. On 16 measured thresholds of dissociative ionisation (of halomethanes, three hydrides and three carbonyls), ωB97M-V is off by a mean of 0.25 eV (2.1%), which passes the limit of 3% that was set beforehand, as do its trends."], "members": [{"member": "e⁻ + AsH2Br → AsH2⁺ + Br + 2 e⁻ (X = H)", "ωB97M-V": 11.83, "PBE0-D3(BJ)": 12.13, "r²SCAN-D4": 12.29, "B2GP-PLYP-D3(BJ)": 11.91, "CCSD(T)": 11.88}, {"member": "e⁻ + AsF2Br → AsF2⁺ + Br + 2 e⁻ (X = F)", "ωB97M-V": 11.79, "PBE0-D3(BJ)": 12.04, "r²SCAN-D4": 12.11, "B2GP-PLYP-D3(BJ)": 11.87, "CCSD(T)": 11.84}, {"member": "e⁻ + AsCl2Br → AsCl2⁺ + Br + 2 e⁻ (X = Cl)", "ωB97M-V": 11.09, "PBE0-D3(BJ)": 11.28, "r²SCAN-D4": 11.3, "B2GP-PLYP-D3(BJ)": 11.16, "CCSD(T)": 11.14}], "agreement": {"margin": 0.05, "all methods": {"on_each_member's_sign": {"agree": 3, "disagree": 0}, "on_each_pair's_order": {"agree": 2, "disagree": 0, "too_close_to_tell": 1}}, "PBE0-D3(BJ) against ωB97M-V": {"on_each_member's_sign": {"agree": 3, "disagree": 0}, "on_each_pair's_order": {"agree": 2, "disagree": 0, "too_close_to_tell": 1}, "mean_difference": 0.247, "mean_absolute_difference_as_percent_of_the_mean_size": 2.1, "mean_absolute_difference_in_changes_between_members_as_percent_of_their_mean_size": 14.9}, "r²SCAN-D4 against ωB97M-V": {"on_each_member's_sign": {"agree": 3, "disagree": 0}, "on_each_pair's_order": {"agree": 2, "disagree": 0, "too_close_to_tell": 1}, "mean_difference": 0.33, "mean_absolute_difference_as_percent_of_the_mean_size": 2.9, "mean_absolute_difference_in_changes_between_members_as_percent_of_their_mean_size": 33.8}, "B2GP-PLYP-D3(BJ) against ωB97M-V": {"on_each_member's_sign": {"agree": 3, "disagree": 0}, "on_each_pair's_order": {"agree": 2, "disagree": 0, "too_close_to_tell": 1}, "mean_difference": 0.0767, "mean_absolute_difference_as_percent_of_the_mean_size": 0.7, "mean_absolute_difference_in_changes_between_members_as_percent_of_their_mean_size": 1.4}, "CCSD(T) against ωB97M-V": {"on_each_member's_sign": {"agree": 3, "disagree": 0}, "on_each_pair's_order": {"agree": 2, "disagree": 0, "too_close_to_tell": 1}, "mean_difference": 0.05, "mean_absolute_difference_as_percent_of_the_mean_size": 0.4, "mean_absolute_difference_in_changes_between_members_as_percent_of_their_mean_size": 0.0}}}, {"quantity": "the threshold at 0 K of dissociative attachment, with the electron on what remains, in eV", "methods_and_checks": ["A threshold is the least energy that an electron has to bring for the parts at rest, with no barrier or resonance calculated, and a negative one means that the step gives out energy. Single points in PySCF, in a triple-zeta basis with diffuse functions (quadruple zeta for CCSD(T)), on ωB97X-D3(BJ) structures, with a shared spin–orbit shift and, unless the value is vertical, zero-point energy. A member may never have been made. Each ion has the lowest form that any start reached. Other isomers weren't searched for, and may lie lower. Thresholds of attachment aren't checked against measurements."], "members": [{"member": "e⁻ + AsH2Br → AsH2⁻ + Br (X = H)", "ωB97M-V": 1.33, "PBE0-D3(BJ)": 1.48, "r²SCAN-D4": 1.46, "B2GP-PLYP-D3(BJ)": 1.43, "CCSD(T)": 1.31}, {"member": "e⁻ + AsF2Br → AsF2⁻ + Br (X = F)", "ωB97M-V": 1.62, "PBE0-D3(BJ)": 1.82, "r²SCAN-D4": 1.93, "B2GP-PLYP-D3(BJ)": 1.73, "CCSD(T)": 1.68}, {"member": "e⁻ + AsCl2Br → AsCl2⁻ + Br (X = Cl)", "note": "The methods disagree on the spin of AsCl2⁻: the triplet is lower in r²SCAN-D4, by up to 0.04 eV. The relaxed AsCl2⁻ is taken as the singlet in every method.", "ωB97M-V": 0.72, "PBE0-D3(BJ)": 0.95, "r²SCAN-D4": 1.03, "B2GP-PLYP-D3(BJ)": 0.86, "CCSD(T)": 0.74}], "agreement": {"margin": 0.05, "all methods": {"on_each_member's_sign": {"agree": 3, "disagree": 0}, "on_each_pair's_order": {"agree": 3, "disagree": 0}}, "PBE0-D3(BJ) against ωB97M-V": {"on_each_member's_sign": {"agree": 3, "disagree": 0}, "on_each_pair's_order": {"agree": 3, "disagree": 0}, "mean_difference": 0.193, "mean_absolute_difference_as_percent_of_the_mean_size": 15.8, "mean_absolute_difference_in_changes_between_members_as_percent_of_their_mean_size": 8.9}, "r²SCAN-D4 against ωB97M-V": {"on_each_member's_sign": {"agree": 3, "disagree": 0}, "on_each_pair's_order": {"agree": 3, "disagree": 0}, "mean_difference": 0.25, "mean_absolute_difference_as_percent_of_the_mean_size": 20.4, "mean_absolute_difference_in_changes_between_members_as_percent_of_their_mean_size": 20.0}, "B2GP-PLYP-D3(BJ) against ωB97M-V": {"on_each_member's_sign": {"agree": 3, "disagree": 0}, "on_each_pair's_order": {"agree": 3, "disagree": 0}, "mean_difference": 0.117, "mean_absolute_difference_as_percent_of_the_mean_size": 9.5, "mean_absolute_difference_in_changes_between_members_as_percent_of_their_mean_size": 4.4}, "CCSD(T) against ωB97M-V": {"on_each_member's_sign": {"agree": 3, "disagree": 0}, "on_each_pair's_order": {"agree": 3, "disagree": 0}, "mean_difference": 0.02, "mean_absolute_difference_as_percent_of_the_mean_size": 2.7, "mean_absolute_difference_in_changes_between_members_as_percent_of_their_mean_size": 8.9}}}]}